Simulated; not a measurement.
{"formula": "Sr6Sc2Al4O15", "space_group": "C2", "property": "electronic permittivity and Born charges", "method": {"name": "HSE06 perturbation theory, with the ions held, on the structure from r²SCAN", "program": "dft", "known_error": "In our tests of HSE06 on 19 crystals without moments, the electronic permittivity was typically 2% from the measured one, and at worst 35% too low."}, "notes": ["The indices and the reflectance, at normal incidence, hold well below the gap and above the vibrations, and the polarisability is by Clausius and Mossotti's relation. A single permittivity is a mean over directions, and the single index and the reflectance follow from the mean electronic permittivity. The principal indices are listed lowest first, and the birefringence is their spread.", "Tensors have x along a and y in the plane of a and b, and a Born tensor is that of the atom at its site's listed position, with a row for each direction of the field. An element's sites are numbered in the structure's order.", "The structure's stability wasn't tested in HSE06.", "The remaining notes are on the crystal's structure and ground state.", "The gap in r²SCAN is typically 20 to 30% too narrow, by our tests."], "caution": "Some of these results are doubtful; see the notes after them.", "values": {"electronic_permittivity": 3.24, "refractive_index": 1.8, "principal_refractive_indices": [1.797, 1.797, 1.808], "birefringence": 0.012, "reflectance_below_the_gap": 0.082, "electronic_polarisability_Å3_per_formula_unit": 37.4, "electronic_permittivity_tensor": [[3.26, 0, -0.02], [0, 3.23, 0], [-0.02, 0, 3.24]], "born_charges_e": [{"site": "Sr1", "mean": 2.51, "tensor": [[2.83, 0, 0.33], [0, 2.42, 0], [0.26, 0, 2.27]]}, {"site": "Sr2", "mean": 2.45, "tensor": [[2.67, 0, -0.33], [0, 2.29, 0], [-0.33, 0, 2.41]]}, {"site": "Sr3", "mean": 2.48, "tensor": [[2.46, -0.09, -0.12], [-0.11, 2.44, 0.02], [-0.06, 0.02, 2.53]]}, {"site": "Sr4", "mean": 2.44, "tensor": [[2.41, -0.18, -0.03], [-0.17, 2.44, -0.01], [-0.03, 0.01, 2.47]]}, {"site": "Sc", "mean": 3.69, "tensor": [[3.8, 0.1, -0.04], [0.05, 3.68, 0.03], [0.02, 0, 3.58]]}, {"site": "Al1", "mean": 2.57, "tensor": [[2.67, -0.18, 0.08], [-0.04, 2.64, 0.07], [-0.02, 0.14, 2.4]]}, {"site": "Al2", "mean": 2.71, "tensor": [[2.41, 0.11, -0.11], [0.07, 2.73, 0], [-0.13, 0, 2.98]]}, {"site": "O1", "mean": -2.05, "tensor": [[-1.84, 0, -0.27], [0, -1.8, 0], [-0.12, 0, -2.51]]}, {"site": "O2", "mean": -2.18, "tensor": [[-2.3, 0.37, -0.02], [0.47, -2.46, 0.05], [-0.06, 0.12, -1.78]]}, {"site": "O3", "mean": -2.12, "tensor": [[-2.53, 0.02, 0.23], [0.06, -1.7, 0.13], [0.23, 0.13, -2.11]]}, {"site": "O4", "mean": -2.23, "tensor": [[-2.33, -0.53, -0.04], [-0.52, -2.48, -0.02], [-0.04, -0.06, -1.86]]}, {"site": "O5", "mean": -2.2, "tensor": [[-2.09, -0.04, 0.33], [-0.03, -1.87, 0.01], [0.23, 0.01, -2.63]]}, {"site": "O6", "mean": -2.17, "tensor": [[-1.78, -0.07, -0.29], [-0.09, -1.84, -0.01], [-0.16, -0.01, -2.9]]}, {"site": "O7", "mean": -2.22, "tensor": [[-2.22, -0.48, 0.09], [-0.61, -2.55, 0.03], [0.05, 0, -1.88]]}, {"site": "O8", "mean": -2.22, "tensor": [[-2.32, -0.45, 0.05], [-0.51, -2.47, 0.01], [0.06, -0.02, -1.89]]}]}, "structure": {"cell": {"a": 17.215, "b": 5.626, "c": 7.559, "beta": 91.33}, "sites": [["Sr", "2a", 0, 0, 0], ["Sr", "2b", 0, 0.9401, 0.5], ["Sr", "4c", 0.1621, 0.5464, 0.9722], ["Sr", "4c", 0.1736, 0.5268, 0.4983], ["Sc", "4c", 0.1583, 0.0263, 0.2489], ["Al", "4c", 0.0153, 0.5007, 0.2283], ["Al", "4c", 0.1923, 0.0352, 0.7552], ["O", "2a", 0, 0.4846, 0], ["O", "4c", 0.0549, 0.2225, 0.2779], ["O", "4c", 0.0707, 0.6064, 0.6894], ["O", "4c", 0.0874, 0.7222, 0.2537], ["O", "4c", 0.1401, 0.03, 0.9535], ["O", "4c", 0.1616, 0.0296, 0.5303], ["O", "4c", 0.2383, 0.3012, 0.2278], ["O", "4c", 0.2472, 0.3006, 0.7664]], "relaxed_in": "r²SCAN", "starting_structure": "a guess, made by putting other elements into another crystal's structure, and relaxing or resizing it with learned potentials"}, "ground_state": {"method": "r²SCAN", "program": "dft", "energy_above_hull_meV_per_atom": 0, "magnetic_order": "none"}, "notes_on_the_results": {"notes": ["Those differ slightly, which adds to the error of any difference between the runs, and can by itself fail a check.", "The field's k-mesh was a little too coarse. So HSE06's response is corrected by two thirds of the change that r²SCAN shows from that mesh to a converged one, since HSE06's electronic permittivity changed by about that share in our tests. Uncorrected, the mean electronic permittivity is 3.22."]}, "run_times": {"this_property": ["HSE06 single point (27 atoms, 6 k-points): 19 s on 16 vCPUs (AMD EPYC).", "HSE06 DFPT permittivity and Born charges with their ground state (27 atoms, 6 k-points): 5.2 min on 16 vCPUs (AMD EPYC).", "r²SCAN DFPT permittivity and Born charges with their ground state (27 atoms, 6 k-points): 35 s on 16 vCPUs (AMD EPYC).", "r²SCAN DFPT permittivity and Born charges with their ground state (27 atoms, 24 k-points, further k-points of its own for the field's response): 16 s on 16 vCPUs (AMD EPYC).", "Together these used 1.7 vCPU-hours."]}}